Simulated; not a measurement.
{"formula": "Tl2SrBe2F8", "space_group": "C2", "property": "refractive index and optical absorption", "method": {"name": "r²SCAN with spin–orbit coupling, by independent particles, with the shift that would give HSE06's gap without the coupling, and without excitons, local fields or phonons", "program": "dft", "known_error": "In our tests it missed 15 measured gaps of compounds of Tl, Pb or Bi by 0.4 eV on average, mostly too low, and eight refractive indices were 4% too high."}, "notes": ["Each transition is smeared by 0.1 eV, which limits how well an onset is placed.", "In our tests on five halides of Tl or Pb, HSE06's gap with the coupling was 0.4 to 1.0 eV narrower than the measured one.", "The remaining notes are on the crystal's structure and ground state.", "Without spin–orbit coupling, the gap in r²SCAN+rVV10 of a halide of Tl or Pb is typically about 10% too narrow.", "With spin–orbit coupling a gap in r²SCAN+rVV10 is usually too narrow, so it needn't be nearer the real one than the gap without."], "structure": {"cell": {"a": 9.433, "b": 5.433, "c": 7.853, "beta": 113.12}, "sites": [["Tl", "4c", 0.2051, 0, 0.615], ["Sr", "2a", 0, 0.0402, 0], ["Be", "4c", 0.1041, 0.4926, 0.8141], ["F", "4c", 0.0042, 0.2722, 0.2788], ["F", "4c", 0.0124, 0.7351, 0.7695], ["F", "4c", 0.1699, 0.4359, 0.0247], ["F", "4c", 0.2377, 0.4965, 0.7471]], "relaxed_in": "r²SCAN+rVV10", "starting_structure": "a guess, made by putting other elements into another crystal's structure, and relaxing or resizing it with learned potentials"}, "values": {"refractive_index_at_long_wavelengths": 1.69, "electronic_permittivity": 2.85, "refractive_index_at_589_nm": 1.72, "refractive_index_at_589_nm_by_polarisation": {"perpendicular to the ab plane": 1.69, "along a": 1.73, "along b": 1.73}, "birefringence_at_long_wavelengths": 0.031, "birefringence_at_589_nm": 0.039, "abbe_number": 33, "onset_of_direct_absorption_at_1_per_μm_eV": 5.67, "onset_above_band_gap_eV": 0.24, "onset_of_direct_absorption_at_10_per_μm_eV": 5.67, "direct_absorption_at_589_nm_per_μm": 0, "efficiency_of_an_ideal_solar_cell_0.5_μm_thick_by_direct_absorption_percent": 0.0}, "ground_state": {"method": "r²SCAN+rVV10", "program": "dft", "energy_above_hull_meV_per_atom": 0, "magnetic_order": "none"}, "notes_on_the_results": {"notes": ["Every transition is moved up by 0.66 eV, which without the coupling would make the least direct gap 6.01 eV, as in HSE06. The coupling narrows r²SCAN's least direct gap by 0.34 eV, to 5.01 eV, which the shift makes 5.67 eV. It narrows r²SCAN's band gap by 0.34 eV, and the same change turns the 5.77 eV in HSE06 into 5.43 eV.", "Up to 13 eV, the mean ε₂, smoothed by 0.1 eV, has 5 peaks, of which the lowest in energy and the most prominent are 3.9 at 6.0 eV, 3.5 at 7.7 eV, 1.7 at 9.4 eV and 1.3 at 12.3 eV.", "Without the coupling, by the same functional and shift, absorption would reach 1 per μm at 6.01 eV, which is 0.24 eV above its band gap of 5.77 eV; the index at 589 nm would be 1.70; the Abbe number would be 36.6; a film's efficiency would be 0.0%."]}, "run_times": {"this_property": ["r²SCAN single point, 2 runs (13 atoms): 9 s (60 k-points) and 25 s (192 k-points) on 4 vCPUs.", "r²SCAN single point with band energies (13 atoms, 60 k-points, bands at 115 k-points): 13 s on 16 vCPUs (AMD EPYC).", "r²SCAN single point with band energies, 2 runs (13 atoms, 60 k-points): 12 s (bands at 15 k-points) and 14 s (bands at 35 k-points) on 4 vCPUs (AMD EPYC).", "HSE06 single point with band energies (13 atoms, 30 k-points, bands at 9 k-points): 16 s on 16 vCPUs (AMD EPYC).", "r²SCAN+SOC single point with band energies (13 atoms, 60 k-points, with a search for the band edges over many further k-points): 16 s on 16 vCPUs (AMD EPYC).", "r²SCAN+SOC single point with independent-particle optics (13 atoms, 100 k-points, 2,700-point k-mesh for the optics, 186 bands): 7.8 min on 16 vCPUs (AMD EPYC).", "r²SCAN single point with independent-particle optics (13 atoms, 100 k-points, 2,700-point k-mesh for the optics, 93 bands): 94 s on 16 vCPUs (AMD EPYC).", "r²SCAN single point with independent-particle optics (13 atoms, 100 k-points, 93 bands, k·p interpolation between the k-points): 84 s on 4 vCPUs (Intel Xeon).", "Together these used 2.9 vCPU-hours."]}}